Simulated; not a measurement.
{"formula": "Sc3PtAl3Sn2", "space_group": "P-62m", "property": "relaxed structure and formation energy", "method": {"name": "r²SCAN", "program": "dft", "known_error": "On alloys and other crystals with few anions or none in our tests, it missed measured formation enthalpies by 0.05 eV per atom and volumes by 1.5% on average. Its competing phases and elements may have used any of our builds. Put on one zero, their energies agreed within 0.13 meV per atom in nine of ten, but about one magnetic run in fifty ended in another state."}, "notes": ["A learned potential took the relaxation's first steps, and DFT finished it. No distortion of lower symmetry was looked for, except any that an order of spins or orbitals brings, so the crystal may be unstable against one.", "The values with spin–orbit coupling rest on a further run, with no atom moved. All the others leave it out.", "The hull is built from a list of measured and predicted phases of these elements, in the same method. Most of those were relaxed by a learned potential and then loosely by DFT, which in a few left the potential's cell as it was.", "In our tests the cohesive energies of 22 transition metals missed by 0.4 eV per atom on average, and a compound carries its elements' errors in proportion.", "The states at the Fermi level are averaged over about 0.1 eV.", "The formation energy is relative to hcp Sc (ferromagnetic in r²SCAN, unlike the real metal; the moments lower that metal by about 40 meV per Sc atom), fcc Pt, fcc Al and grey Sn.", "Our list of phases has no other structure of this formula, so none was compared.", "r²SCAN puts grey tin, the reference for Sn, about 0.1 eV per atom too far below white tin, the metal (against the real difference in Mehl et al., arXiv:2010.07168). So a metal's formation energy can be about 0.1 eV too high for each Sn atom, as our fit to measured intermetallics also finds, with a wide scatter. That changes its energy above the hull only where elemental Sn is a competing phase."], "structure": {"cell": {"a": 7.004, "c": 4.146}, "sites": [["Sc", "3f", 0.3975, 0, 0], ["Pt", "1a", 0, 0, 0], ["Al", "3g", 0.7724, 0, 0.5], ["Sn", "2d", "1/3", "2/3", 0.5]], "relaxed_in": "r²SCAN", "before_relaxation": {"source": "a calculated one from the Alexandria database", "space_group": "P-62m", "cell": {"a": 7.049, "c": 4.143}, "sites": [["Sc", "3f", 0.3969, 0, 0], ["Pt", "1a", 0, 0, 0], ["Al", "3g", 0.7714, 0, 0.5], ["Sn", "2d", "1/3", "2/3", 0.5]]}}, "values": {"formation_energy_eV_per_atom": -0.791, "energy_above_hull_meV_per_atom": 27, "cohesive_energy_eV_per_atom": 4.69, "band_gap_eV": 0.0, "states_at_fermi_level_per_eV_per_atom": 0.53, "unenhanced_sommerfeld_coefficient_mJ_per_K2_per_mol_of_atoms": 1.25, "density_g_per_cm3": 6.11, "volume_Å3_per_atom": 19.57, "magnetic_order": "none", "formation_energy_with_spin_orbit_eV_per_atom": -0.79, "band_gap_with_spin_orbit_eV": 0.0, "states_at_fermi_level_with_spin_orbit_per_eV_per_atom": 0.53, "dimensions_of_bonding": 3, "is_polar": false, "nearest_neighbours_Å": {"Pt–Al": 2.61, "Al–Sn": 2.78, "Sc–Pt": 2.78}, "neighbours": {"Sc": "1 Pt at 2.78 Å, 4 Sn at 2.98 Å and 6 Al (4 at 3.19 and 2 at 3.35 Å)", "Pt": "6 Al at 2.61 Å and 3 Sc at 2.78 Å", "Al": "2 Pt at 2.61 Å, 2 Al at 2.76 Å, 2 Sn at 2.78 Å and 6 Sc (4 at 3.19 and 2 at 3.35 Å)", "Sn": "3 Al at 2.78 Å and 6 Sc at 2.98 Å"}, "shortest_distances_of_other_pairs_Å": {"Sc–Sc": 3.72}, "lowest_mixture_of_other_formulas": [{"formula": "Sc4Pt9Al24", "space_group": "P-1", "share_of_atoms": 0.457, "formation_energy_eV_per_atom": -0.949, "structure_is_by_analogy": true}, {"formula": "Sc11Al2Sn8", "space_group": "I4/mmm", "share_of_atoms": 0.389, "formation_energy_eV_per_atom": -0.707, "structure_is_by_analogy": true}, {"formula": "ScSn", "space_group": "I4_1/amd", "share_of_atoms": 0.086, "formation_energy_eV_per_atom": -0.695, "structure_is_by_analogy": true}, {"formula": "Sc6Sn5", "space_group": "Ibam", "share_of_atoms": 0.068, "formation_energy_eV_per_atom": -0.729, "structure_is_from": "the Materials Project"}], "energy_above_that_mixture_meV_per_atom": 27}, "notes_on_the_results": {"notes": ["No lower state came from starting with parallel or opposed spins. The first, coarse run had moments, which died in the relaxation."]}, "run_times": {"relaxation_and_ground_state": ["The learned potential PET-MAD, first guess at the structure, which DFT may not use (9 atoms): 15 s on 4 vCPUs (AMD EPYC).", "r²SCAN single point, 11 runs: from 9 s (9 atoms, 250 k-points, light settings) to 39 s (18 atoms, 5×5×5 k-mesh, spin-polarised, light settings) on 4 vCPUs (AMD EPYC), summing to 3.7 min.", "r²SCAN single point, 3 runs (18 atoms, spin-polarised, light settings): from 22 s (162 k-points) to 24 s (180 k-points) on 16 vCPUs (AMD EPYC), summing to 70 s.", "r²SCAN relaxation, 2 runs (9 atoms, 243 k-points, spin-polarised, 5 steps): 14 to 19 s each on 16 vCPUs (AMD EPYC).", "r²SCAN single point with band energies (9 atoms, 360 k-points, bands at 134 k-points): 11 s on 16 vCPUs (AMD EPYC).", "r²SCAN single point with density of states (9 atoms, 112 k-points, 896-point k-mesh for the density of states): 16 s on 4 vCPUs (AMD EPYC).", "r²SCAN+SOC single point with density of states (9 atoms, 112 k-points, 896-point k-mesh for the density of states): 22 s on 16 vCPUs (AMD EPYC).", "Together these used 53 vCPU-minutes."]}}